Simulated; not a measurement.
{"formula": "La4FeSn8", "space_group": "Pmm2", "property": "altermagnetism and spin splitting", "method": {"name": "r²SCAN", "program": "dft", "known_error": "Its classing of a given order agreed with a second analysis for all 137 antiferromagnets in our tests, so it is as sure as the calculated order and structure."}, "notes": ["In the calculated order, spins are opposed in all of the Fe–Fe pairs at 4.50 Å and in none at 4.63 Å. The real crystal's pattern can be another.", "The values leave out spin–orbit coupling.", "The remaining notes are on the crystal's structure and ground state.", "r²SCAN puts the magnetic metals Cr, Fe and Co too low in energy beside many of their compounds, so one that has been made can seem unstable, most of all where that element is among its competing phases.", "r²SCAN can give a metal moments that are too large, or that the real one lacks, and can choose the wrong order."], "values": {"is_altermagnet": false, "largest_spin_moment_within_a_sphere_μB": 2.69}, "structure": {"cell": {"a": 4.504, "b": 4.633, "c": 17.727}, "sites": [["La", "1a", 0, 0, 0], ["La", "1b", 0, 0.5, 0.4984], ["La", "1c", 0.5, 0, 0.2067], ["La", "1d", 0.5, 0.5, 0.7074], ["Fe", "1a", 0, 0, 0.7918], ["Sn", "1a", 0, 0, 0.3559], ["Sn", "1a", 0, 0, 0.6467], ["Sn", "1b", 0, 0.5, 0.1595], ["Sn", "1b", 0, 0.5, 0.8605], ["Sn", "1c", 0.5, 0, 0.5387], ["Sn", "1c", 0.5, 0, 0.8624], ["Sn", "1d", 0.5, 0.5, 0.0512], ["Sn", "1d", 0.5, 0.5, 0.349]], "relaxed_in": "r²SCAN", "starting_structure": "a calculated one from the Alexandria database"}, "ground_state": {"method": "r²SCAN", "program": "dft", "energy_above_hull_meV_per_atom": 39, "magnetic_order": "antiferromagnetic"}, "notes_on_the_results": {"notes": ["It isn't an altermagnet, since a translation takes one spin's atoms to the other's, which makes the two spins' bands the same at every k-point. None of the orders that were searched is one."]}}